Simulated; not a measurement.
{"formula": "Cs3AuS", "space_group": "Pnma", "property": "Mössbauer parameters", "of": {"nucleus": "197Au"}, "method": {"name": "r²SCAN+rVV10", "program": "dft", "known_error": "Those of linear gold(I) were 11 to 38% too small, and those of square-planar gold(III) up to 1.9 mm/s off, most of all where the measured one is near zero."}, "notes": ["Spin–orbit coupling is left out, which can move the gradients at and beside Au. In our tests it moved some heavy elements' by next to nothing, and Bi's in Bi₂Se₃ by over half.", "The line was fitted to shifts from −1.47 to +2.45 mm/s, so one outside that range may be further off.", "The remaining notes are on the crystal's structure and ground state.", "The gap in r²SCAN+rVV10 is typically 20 to 30% too narrow, by our tests."], "structure": {"cell": {"a": 8.674, "b": 5.271, "c": 18.425}, "sites": [["Cs", "4c", 0.0097, 0.25, 0.1007], ["Cs", "4c", 0.1506, 0.25, 0.7185], ["Cs", "4c", 0.3629, 0.25, 0.9517], ["Au", "4c", 0.1311, 0.25, 0.3025], ["S", "4c", 0.2695, 0.25, 0.5514]], "relaxed_in": "r²SCAN+rVV10", "starting_structure": "a calculated one from the Alexandria database"}, "values": {"sites": {"Au": {"isomer_shift_mm_per_s": null, "quadrupole_splitting_mm_per_s": 0.42, "Vzz_1e21_V_per_m2": 3.72, "asymmetry": 0.68, "Vzz_axis": "along b"}}}, "ground_state": {"method": "r²SCAN+rVV10", "program": "dft", "energy_above_hull_meV_per_atom": 53, "magnetic_order": "none"}, "notes_on_the_results": {"notes": ["The parameters are for atoms at rest. Velocities are for the γ ray of 77.3 keV. The splitting has the sign of eQVzz, for the ground level's tabulated quadrupole moment Q of +547 mb (Stone, IAEA, INDC(NDS)-0833, 2021).", "At Au the isomer shift comes out as +8.61 mm/s.", "By Löwdin's projections in the DFT code, Au's d orbitals hold 9.82 electrons, and dxy + dx²−y² − (dxz + dyz)/2 − dz² is +0.01, with z along the axis of Vzz. These counts move charge from anions to cations, so they compare only between sites with like neighbours, and to about 0.03 electron. A positive imbalance makes Vzz more positive, but uneven p orbitals, which aren't counted, often outweigh it.", "The isomer shift is against a source in Pt, from the density at the nucleus by a straight line that is fitted to the measured shifts of 12 sites. It misses those by nearly a fifth of their range, so the shift isn't given as a value."]}, "run_times": {"this_property": ["r²SCAN+rVV10 single point with electric field gradients (20 atoms, 48 k-points): 62 s on 4 vCPUs (Intel Xeon).", "r²SCAN+rVV10 single point (20 atoms, 48 k-points): 36 s on 16 vCPUs (Intel Xeon).", "Together these used 14 vCPU-minutes."]}}